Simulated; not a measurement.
{"step": "HCOOH* → HCOO* + H*", "covered_by": "(Cp)*, 4 in the cell, or 2.3 a nm²", "abbreviations": {"Cp": "cyclopentadienyl, C5H5"}, "face": "Mo(110)", "about": "Part of a network of reactions for the thermal atomic layer deposition of Mo on itself. The slab was cut from the crystal at rev-vdW-DF2's lattice (a = 3.149 Å), and is 6.7 Å thick, with its lowest 50% of atoms held. In rev-vdW-DF2's tests of this slab with Cl, CO and an adatom, a finer k-mesh than the energies' moved an energy of adsorption by up to 0.03 eV (1.5%), a wider cell (where the site was the same) by 0.02 eV (0.8%), and more held layers by 0.02 eV (0.9%), where the percentages are of those energies' mean size. ", "method": "Plane-wave PAW DFT in our DFT code. rev-vdW-DF2 made the structures and vibrations, from starts that learned potentials proposed, and r²SCAN+rVV10, optB88-vdW and RPBE are single points on those structures. optB88-vdW is close kin to rev-vdW-DF2, so their agreement shows little. RPBE has no dispersion, so it binds large fragments too weakly, to the slab and to each other. A star marks what is adsorbed. Energies are electronic, with no zero-point energy unless they say so. PET-MAD ran with D3 dispersion. The slab is Mo100, with its lowest 50 atoms held, in a cell of 1.75 nm² by 22.5 Å, with a dipole correction. Its k-mesh is 2×2 shifted for structures and 3×3 for energies, which are extrapolated from a Gaussian smearing of 0.2 eV. Each energy had a search for lower electronic states. rev-vdW-DF2's also tested for a magnet, and the other methods have spin only where it found one. In a bond or a structure the slab's atoms are marked (s) and the layer's (l), and z is from the slab's highest atom under the layer alone. Atoms count as bonded within 1.22 times the sum of their covalent radii plus 0.1 Å, and hollows of different stacking aren't told apart. Wavenumbers are with the slab held still, so by the reduced mass the stretch of a bond to one of its atoms is too low, by up to about half where that atom is much the lighter. The layer is held still too, so the stretch of a heavy atom's bond to one of its light atoms can be several times too low. The layer's copies are spectators, and whatever the equation names is added to them. Every structure has that same count, which stay whole on the slab but are arranged anew, and its energy is taken against the layer alone, as its own search arranged it, which needn't be the lowest way. What is added can squeeze the spectators into the rest of a small cell, which can cost more than on a wide face at this coverage. Only a metal atom that is added, bare or in a complex, may bond to spectators, and not if one of its ligands is their like. Any other bond to one counts as another species, and so as another step. Whether such a layer would form, or last at a process's temperature, isn't tested here. Each reactant and product is at its lowest found, in a cell of its own with the whole layer.", "the_layer_alone_in_rev-vdW-DF2": {"copies_by_their_bonds": {"C to 1 Mo; C to 2 Mo (×4)": 4}}, "search": "The learned potential PET-MAD began 18 scans and 40 guesses with the bonds half made, tried tops in 64 further arrangements of the spectators, and refined the lowest. DFT tried 3 of its lowest paths, and a lower one may exist. Moves between sites, of the spectators too, are taken to be faster than the step.", "known_errors": ["Against 15 barriers of small molecules on Ru, Rh, Ir and NiAl, derived from measurements (three are those of functionals that match molecular beams, one of them RPBE), the mean absolute error was 0.41 eV (46% of the mean size) in rev-vdW-DF2, 0.50 (55%) in r²SCAN+rVV10, 0.35 (39%) in optB88-vdW and 0.16 (18%) in RPBE. On average rev-vdW-DF2 put the 7 from the gas 0.56 eV (77%) too low, the 5 splittings on the surface 0.29 eV (31%) too low and the 3 recombinations 0.28 eV (22%) too high. In rev-vdW-DF2, 29 differences between them of over 0.2 eV (0.87 on average) were 58% off, and 86% had the right sign. So rev-vdW-DF2 missed our pass mark (0.2 eV and 25%, with differences under 50% off and 85% right in sign). RPBE met it. Trends between faces are barely tested. No measured case had a halogen, a precursor or a large ligand, or was on Mo or a silicide.", "That check is of clean faces. Among spectators only two values were checked, water's binding among O on Ru and CO's barrier to burning among O on Rh (with 0.44 of a layer, against the measured 0.5), and the mean absolute error was 0.18 eV (20% of the mean size) in rev-vdW-DF2, 0.33 (37%) in r²SCAN+rVV10, 0.18 (21%) in optB88-vdW and 0.27 (30%) in RPBE. These are too few for a pass.", "A lower arrangement may exist. A fragment that is no step's reactant has seldom had such a start.", "Of 161 random states and tops on covered faces, a search twice as long from another seed found one lower by over 0.1 eV for 29 (18%), by 1.12 eV at most, and only a higher one for 25. It found one for 1 of the 2 that had none.", "In 14 random cases with no spin in the narrower cells, VASP's r²SCAN+rVV10 gave the saddles' heights over their two ends within 0.008 eV of this program's on average (1.0% of their mean size), and 0.04 eV at worst."], "outcome": "The top is a saddle that was converged on DFT's forces, with a negative curvature along its mode. DFT relaxations from its two sides gave the structures before and after it. Those could stop at 0.05 eV/Å, so either may be a shelf and no true minimum.", "top_above_the_reactants_eV": {"covered": {"rev-vdW-DF2": 0.51, "r²SCAN+rVV10": 0.48, "optB88-vdW": 0.61, "RPBE": 0.54, "range": "0.13 eV, 24% of their mean size (0.13 eV without RPBE)"}, "clean": {"rev-vdW-DF2": 0.6, "r²SCAN+rVV10": 0.62, "optB88-vdW": 0.68, "RPBE": 0.6}}, "top_above_the_free_molecule_eV": {"covered": {"rev-vdW-DF2": -1.16, "r²SCAN+rVV10": -1.43, "optB88-vdW": -1.12, "RPBE": 0.2, "range": "1.63 eV, 167% of their mean size (0.31 eV without RPBE)", "signs": "differ, but only by RPBE's"}, "clean": {"rev-vdW-DF2": -1.09, "r²SCAN+rVV10": -1.32, "optB88-vdW": -1.04, "RPBE": -0.07}}, "top_above_the_products_eV": {"covered": {"rev-vdW-DF2": 1.75, "r²SCAN+rVV10": 1.88, "optB88-vdW": 1.83, "RPBE": 1.72, "range": "0.16 eV, 9% of their mean size (0.13 eV without RPBE)"}, "clean": {"rev-vdW-DF2": 1.74, "r²SCAN+rVV10": 1.86, "optB88-vdW": 1.79, "RPBE": 1.66}}, "reaction_energy_eV": {"covered": {"rev-vdW-DF2": -1.25, "r²SCAN+rVV10": -1.4, "optB88-vdW": -1.21, "RPBE": -1.17, "range": "0.23 eV, 18% of their mean size (0.19 eV without RPBE)", "signs": "agree"}, "clean": {"rev-vdW-DF2": -1.14, "r²SCAN+rVV10": -1.24, "optB88-vdW": -1.11, "RPBE": -1.06}}, "rise_of_the_top_from_the_clean_face_eV": {"rev-vdW-DF2": -0.07, "r²SCAN+rVV10": -0.11, "optB88-vdW": -0.07, "RPBE": 0.28, "range": "0.39 eV, 294% of their mean size (0.04 eV without RPBE)", "signs": "differ, but only by RPBE's"}, "rates": {"about": "By transition-state theory, at kT/h over the highest in free energy of the top and the two sides, with no tunnelling, diffusion or count of equivalent paths. Where two fragments meet, a constant is per site, and is to be multiplied by both coverages. The adsorbate's atoms vibrate harmonically on a rigid slab, with imaginary modes and those under 50 cm⁻¹ raised to that, which understates the entropy of what is loosely bound. They leave out the layer's own vibrations and the entropy of its arrangements.", "°C": [200, 300, 400], "forward": {"rev-vdW-DF2_zero_point_change_to_the_top_eV": -0.16, "rev-vdW-DF2_prefactor_over_the_top_at_300_°C_per_s": "7.7e+12", "log10_rate_constant_per_s": {"rev-vdW-DF2": [9.2, 9.9, 10.4], "r²SCAN+rVV10": [9.4, 10.1, 10.5], "optB88-vdW": [8.1, 8.9, 9.6], "RPBE": [8.8, 9.6, 10.1], "range": [1.3, 1.2, 0.9], "range_without_RPBE": [1.3, 1.2, 0.9]}}, "backward": {"rev-vdW-DF2_zero_point_change_to_the_top_eV": -0.04, "rev-vdW-DF2_prefactor_over_the_top_at_300_°C_per_s": "1.2e+13", "log10_rate_constant_per_s": {"rev-vdW-DF2": [-5.2, -2.0, 0.3], "r²SCAN+rVV10": [-6.6, -3.1, -0.7], "optB88-vdW": [-6.0, -2.6, -0.2], "RPBE": [-4.8, -1.6, 0.6], "range": [1.8, 1.5, 1.3], "range_without_RPBE": [1.4, 1.1, 1.0]}}, "from_the_gas": {"about": "Of an ideal gas that is trapped at every collision, and then either leaves or takes this step, on 15 sites a nm². It assumes a free way to where the path begins, which may be a ready hole in the layer, so the real chance may be orders of magnitude lower.", "collisions_per_site_and_s_at_10_Pa": [12000.0, 11000.0, 10000.0], "log10_chance_per_collision_if_the_way_in_is_free": {"rev-vdW-DF2": [0.0, 0.0, 0.0], "r²SCAN+rVV10": [0.0, 0.0, 0.0], "optB88-vdW": [0.0, 0.0, 0.0], "RPBE": [-5.7, -5.5, -5.3], "range": [5.7, 5.5, 5.3], "range_without_RPBE": [0.0, 0.0, 0.0]}}}, "in_rev-vdW-DF2": {"apart": {"HCOOH*": "O to 2 Mo; C to 1 Mo; O to 1 Mo", "H*": "H to 3 Mo", "HCOO*": "O to 2 Mo (×2); C to 2 Mo"}, "along_the_path": {"before": {"eV_against_the_top_on_the_structures_mesh": -0.31, "parting_O4–H5_Å": 0.98, "bonded": "O to 2 Mo; C to 3 Mo; O to 1 Mo"}, "top": {"eV_against_the_top_on_the_structures_mesh": 0.0, "parting_O4–H5_Å": 1.24, "bonded": "O to 2 Mo; C to 2 Mo; O to 1 Mo; H to 1 Mo"}, "after": {"eV_against_the_top_on_the_structures_mesh": -1.59, "parting_O4–H5_Å": 2.94, "bonded": "O to 2 Mo; C to 2 Mo; O to 1 Mo; H to 3 Mo"}}, "at_the_top": {"bonds_to_the_slab_Å": {"O1–Mo(s)": [2.12, 2.26], "C2–Mo(s)": [2.38, 2.56], "O4–Mo(s)": [2.19], "H5–Mo(s)": [2.04]}, "own_bonds_Å": {"O1–C2": 1.39, "C2–H3": 1.1, "C2–O4": 1.4, "O4–H5": 1.24}, "bader_charge_e": -1.22, "bader_charges_e": {"O1": -1.09, "C2": 0.69, "H3": 0.05, "O4": -1.01, "H5": 0.15}, "work_function_eV": {"the_layer_alone": 3.47, "with_it": 3.62}, "wavenumbers_cm-1": "1299i 156 189 227 316 363 426 610 857 895 1019 1079 1229 1256 2923", "to_the_nearest_spectators_Å": ["O4–H(l) 2.14", "O1–H(l) 2.24", "O4–H(l) 2.61"], "structure_Å": "O1 0.00 0.00 1.60; C2 0.32 -1.34 1.76; H3 1.10 -1.52 2.52; O4 -0.80 -2.12 2.05; H5 -1.72 -1.63 1.37; Mo(s) -1.52 0.24 -0.06; Mo(s) 1.21 0.14 -0.13; Mo(s) -0.60 -2.51 -0.10; H(l) -2.45 -3.39 2.55; H(l) 0.97 1.85 2.41; H(l) 0.61 -4.27 2.45"}}, "notes": ["Some of the clean face's values are from a cell of another width."], "doubts": ["The barrier to getting through the layer from the gas has no estimate here, and may be what limits this step."], "run_times": ["a search for a fragment's layers with the learned potential PET-MAD (190 atoms): 2,971 s on 16 vCPUs (AMD EPYC).", "anneals by molecular dynamics, and relaxations with a learned potential, and not DFT (140 atoms): 164 s on one shared H100.", "relaxations with a learned potential, and not DFT (140 atoms): 1 s on one shared H100.", "rev-vdW-DF2 relaxation of a slab in our DFT code, 4 runs (140 atoms): 162 to 389 s each on 16 vCPUs (AMD EPYC).", "rev-vdW-DF2 single point on a slab in our DFT code, with a search for lower electronic states, 4 runs (140 to 145 atoms): 57 to 584 s each on 16 vCPUs (AMD EPYC).", "a search for a fragment's poses with the learned potential PET-MAD (105 atoms): 440 s on 16 vCPUs (AMD EPYC).", "a search for a step's saddles with the learned potential PET-MAD, 2 runs (105 to 145 atoms): 1,295 to 1,645 s each on 16 vCPUs (AMD EPYC, Intel Xeon).", "a search for a fragment's poses among spectators with the learned potential PET-MAD (145 atoms): 717 s on 16 vCPUs (Intel Xeon).", "rev-vdW-DF2 search for a saddle and its ends in our DFT code, with the learned potential PET-MAD choosing the steps (145 atoms): 3,371 s on 16 vCPUs (Intel Xeon).", "r²SCAN+rVV10 single point on a slab in our DFT code, with a search for lower electronic states, 2 runs (140 to 145 atoms): 307 to 674 s each on 16 vCPUs (AMD EPYC, Intel Xeon).", "optB88-vdW single point on a slab in our DFT code, with a search for lower electronic states, 2 runs (140 to 145 atoms): 125 to 139 s each on 16 vCPUs (AMD EPYC).", "RPBE single point on a slab in our DFT code, with a search for lower electronic states, 2 runs (140 to 145 atoms): 93 to 707 s each on 16 vCPUs (AMD EPYC, Intel Xeon).", "rev-vdW-DF2 force constants of an adsorbate by finite differences in our DFT code (145 atoms): 1,358 s on 16 vCPUs (AMD EPYC)."]}